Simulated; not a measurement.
{"material": "Nb(110) on NaF(110) (rock salt structure)", "family": "metal films on oxides and halides", "design": {"metal": "Nb(110)", "substrate": "NaF(110)"}, "interface": "Nb(110) on NaF(110) (rock salt structure)", "metal_structure": "bcc", "model": "A clean film on a clean face, at 0 K. It is strained to a common cell with at least six of its atoms to a layer, and never to a smaller one or a multiple of that, even where the two lattices match, so it usually meets the face at many different sites. The work of adhesion is the work to part them, or twice the metal's surface energy if that is less. The contact angle follows from it by the Young–Dupré equation.", "method": "r²SCAN+rVV10 with PAW at 450 eV, in the DFT code. The learned potential PET-MAD searched for the face's reconstruction and the film's placing, and DFT relaxed the lowest that it found, with the ceramic's lower half held and the film's outer layers rigid. There is no dipole correction. Each material's crystal and surface energy, and an insulator's band edges, were calculated once beforehand, and aren't among this design's timed runs.", "check_against_measurements": {"summary": "The work of adhesion was compared with published wetting, mostly read at second hand (Harding 1970, Ogino 1973, Li 1992, Gladkikh 2015, and others). Nearly all is of liquid drops, whose works were divided by 0.78, the median ratio of the liquids' measured tensions to the calculated surface energies. On 46 pairs, changes were 0.73 J/m² off, against 0.84 for predicting none, but changes of substrate alone were no better than predicting none, and Fe, Co and Ni on silica came out about 1 J/m² too low. So the least change is supported only for a change of metal. A single contact angle, fitted to all pairs, does better, at 0.60. Pairs that reacted in the laboratory were left out, though some are allowed here, such as Ti on MgO. The angle was not scored, and the height and the barrier are unchecked. Three pairs that were found later, on Y₂O₃ and BaTiO₃, were missed by 0.4 to 0.6 J/m², and leave those figures nearly as they are. Only 16 of the listed crystals were compared, so the rest are unchecked, as are films of Sb, Bi and compounds.", "properties": {"work of adhesion": {"bar": "missed, with an error in a change of 0.73 J/m² where at most 0.45 was allowed, and 73% of signs right where 80% were needed", "least_change_taken_as_resolved": "0.8 J/m²"}}, "failed": {"a work of adhesion's change between two substrates": "an error in a change of 0.68 J/m², against a bar of 0.45 and 0.60 for predicting no change"}}, "work_of_adhesion_J_per_m2": 0.92, "work_to_part_J_per_m2": 0.92, "work_to_part_before_sides_relax_J_per_m2": 1.45, "work_to_part_by_PET_MAD_J_per_m2": 0.82, "given_back_as_sides_relax_J_per_m2": {"film": 0.43, "ceramic": 0.09}, "contact_angle_degrees": 129, "metal_surface_energy_J_per_m2": 2.48, "ceramic_surface_energy_mean_of_both_faces_J_per_m2": 0.83, "first_layer_above_highest_ceramic_atom_angstrom": 2.48, "first_layer_to_nearest_ceramic_atom": {"Nb–F": {"least_angstrom": 2.21, "mean_angstrom": 2.97, "film_atoms": 6, "film_atoms_near_the_least": 3, "near_means_within_angstrom": 0.35}, "Nb–Na": {"least_angstrom": 3.11, "mean_angstrom": 3.2, "film_atoms": 6, "film_atoms_near_the_least": 6, "near_means_within_angstrom": 0.35}}, "in_the_top_angstrom_of_a_cell_of_the_bare_face": "1 F and 1 Na", "area_angstrom2": 44.3, "film_principal_strains": [-0.0193, -0.0193], "angle_as_laid_between_film_shortest_in_plane_bond_and_face_shortest_repeat_degrees": 15.8, "k_mesh": [5, 3, 1], "electron_barrier_with_HSE06_edges_eV": 2.11, "ceramic_HSE06_gap_on_its_mesh_eV": 8.73, "barrier_range_over_the_middle_atoms_eV": 0.19, "barrier_definition": "The bulk's HSE06 conduction edge, lined up on the electrostatic potential at the slab's middle atoms, less the slab's r²SCAN+rVV10 Fermi level. The range is the span of those atoms' line-ups. That span is between single sites of a thin, relaxed slab, and isn't the mean's error. In 173 test designs the innermost atoms alone moved the mean by at most about 0.25 eV.", "bulk_HSE06_and_r2SCAN_edges_seconds_on_16_CPUs": 4, "structure_relaxed_by_PET_MAD": {"cell_angstrom": [[3.232, 4.571, 0.0], [-6.464, 4.571, 0.0], [0.0, 0.0, 28.862]], "elements": ["F", "F", "F", "Na", "Na", "Na", "F", "F", "F", "Na", "Na", "Na", "F", "F", "F", "Na", "Na", "Na", "F", "F", "F", "Na", "Na", "Na", "F", "F", "F", "Na", "Na", "Na", "F", "F", "F", "Na", "Na", "Na", "Nb", "Nb", "Nb", "Nb", "Nb", "Nb", "Nb", "Nb", "Nb", "Nb", "Nb", "Nb", "Nb", "Nb", "Nb", "Nb", "Nb", "Nb", "Nb", "Nb", "Nb", "Nb", "Nb", "Nb"], "positions_angstrom": [[-3.232, 6.853, 5.5], [-0.0, 2.282, 5.5], [-0.0, 6.853, 5.5], [-3.231, 4.568, 5.534], [-3.231, 9.138, 5.534], [0.001, 4.568, 5.534], [-1.615, 4.569, 7.065], [-4.847, 4.569, 7.065], [1.616, 4.569, 7.065], [-1.616, 6.854, 7.053], [-4.848, 6.854, 7.053], [-1.616, 2.283, 7.053], [-3.232, 6.856, 8.72], [-0.0, 2.285, 8.72], [-3.232, 2.285, 8.72], [-3.232, 4.571, 8.72], [0.0, 0.0, 8.72], [-0.0, 4.571, 8.72], [-1.619, 4.573, 10.396], [-4.842, 4.584, 10.424], [1.608, 4.561, 10.428], [-1.61, 6.866, 10.285], [1.614, 2.288, 10.276], [-1.626, 2.279, 10.286], [-3.192, 6.888, 11.972], [-0.042, 2.263, 11.973], [-0.003, 6.861, 11.987], [-3.202, 4.587, 11.987], [3.232, 4.576, 12.0], [-0.046, 4.563, 11.987], [-1.633, 4.582, 13.725], [-4.715, 4.702, 13.707], [1.438, 4.453, 13.714], [-1.594, 6.927, 13.534], [1.619, 2.295, 13.406], [-1.648, 2.218, 13.531], [-2.931, 7.43, 16.435], [-1.204, 9.555, 15.878], [-3.577, 10.868, 16.438], [-6.482, 11.439, 16.448], [-5.313, 8.74, 15.881], [-4.867, 13.721, 15.889], [-2.176, 6.058, 18.604], [-0.59, 8.374, 18.596], [-3.257, 9.142, 18.594], [-5.922, 9.912, 18.593], [-1.639, 11.427, 18.575], [-4.334, 12.23, 18.609], [-2.718, 7.614, 21.032], [-1.102, 9.899, 21.032], [-3.795, 10.661, 21.032], [-6.488, 11.422, 21.032], [-5.411, 8.375, 21.032], [-4.872, 13.708, 21.032], [-2.179, 6.09, 23.362], [-0.563, 8.375, 23.362], [-3.256, 9.137, 23.362], [-5.95, 9.899, 23.362], [-1.64, 11.422, 23.362], [-4.334, 12.184, 23.362]]}, "structure_relaxed_by_DFT": {"cell_angstrom": [[3.232, 4.571, 0.0], [-6.464, 4.571, 0.0], [0.0, 0.0, 28.862]], "elements": ["F", "F", "F", "Na", "Na", "Na", "F", "F", "F", "Na", "Na", "Na", "F", "F", "F", "Na", "Na", "Na", "F", "F", "F", "Na", "Na", "Na", "F", "F", "F", "Na", "Na", "Na", "F", "F", "F", "Na", "Na", "Na", "Nb", "Nb", "Nb", "Nb", "Nb", "Nb", "Nb", "Nb", "Nb", "Nb", "Nb", "Nb", "Nb", "Nb", "Nb", "Nb", "Nb", "Nb", "Nb", "Nb", "Nb", "Nb", "Nb", "Nb"], "positions_angstrom": [[-3.232, 6.853, 5.5], [-0.0, 2.282, 5.5], [-0.0, 6.853, 5.5], [-3.231, 4.568, 5.534], [-3.231, 9.138, 5.534], [0.001, 4.568, 5.534], [-1.615, 4.569, 7.065], [-4.847, 4.569, 7.065], [1.616, 4.569, 7.065], [-1.616, 6.854, 7.053], [-4.848, 6.854, 7.053], [-1.616, 2.283, 7.053], [-3.232, 6.856, 8.72], [0.0, 2.285, 8.72], [-3.232, 2.285, 8.72], [-3.232, 4.571, 8.72], [0.0, 0.0, 8.72], [0.0, 4.571, 8.72], [-1.619, 4.572, 10.355], [-4.85, 4.581, 10.388], [1.611, 4.562, 10.387], [-1.61, 6.869, 10.301], [1.614, 2.286, 10.298], [-1.626, 2.274, 10.301], [-3.197, 6.885, 11.912], [-0.044, 2.259, 11.913], [-0.005, 6.857, 11.936], [-3.199, 4.586, 11.991], [3.226, 4.572, 12.062], [-0.044, 4.558, 11.991], [-1.624, 4.572, 13.651], [-4.693, 4.698, 13.657], [1.449, 4.448, 13.657], [-1.599, 6.934, 13.51], [1.611, 2.287, 13.375], [-1.645, 2.212, 13.51], [-2.88, 7.466, 16.375], [-1.164, 9.663, 15.9], [-3.613, 10.822, 16.375], [-6.479, 11.426, 16.398], [-5.326, 8.626, 15.897], [-4.862, 13.713, 15.858], [-2.181, 6.065, 18.533], [-0.579, 8.373, 18.55], [-3.247, 9.143, 18.574], [-5.917, 9.912, 18.55], [-1.631, 11.428, 18.5], [-4.314, 12.22, 18.535], [-2.709, 7.62, 20.927], [-1.093, 9.905, 20.927], [-3.787, 10.667, 20.927], [-6.48, 11.428, 20.927], [-5.403, 8.381, 20.927], [-4.864, 13.714, 20.927], [-2.171, 6.096, 23.257], [-0.555, 8.381, 23.257], [-3.248, 9.143, 23.257], [-5.941, 9.905, 23.257], [-1.632, 11.428, 23.257], [-4.325, 12.19, 23.257]]}, "run_times": ["search of a film's placings with PET-MAD (60 atoms): 43 s on 16 vCPUs (AMD EPYC).", "r²SCAN+rVV10 relaxation of a slab, 5 runs (24 to 60 atoms): 21 to 87 s each on 16 vCPUs (AMD EPYC, Intel Xeon).", "r²SCAN+rVV10 levels of a slab (60 atoms): 49 s on 16 vCPUs (Intel Xeon)."]}